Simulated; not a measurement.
{"formula": "Ba2Pd3PtSb4", "space_group": "P-4m2", "property": "relaxed structure and formation energy", "method": {"name": "r²SCAN", "program": "our DFT code", "known_error": "On compounds other than oxides and halides in our tests, it missed measured formation enthalpies by 0.06 eV per atom and volumes by 1.6% on average. Its competing phases and elements may have used any of our builds. Put on one zero, their energies agreed within 0.13 meV per atom in nine of ten, but about one magnetic run in fifty ended in another state."}, "notes": ["A learned potential took the relaxation's first steps, and DFT finished it. No distortion of lower symmetry was looked for, except any that an order of spins or orbitals brings, so the crystal may be unstable against one.", "The values with spin–orbit coupling rest on a further run, with no atom moved. All the others leave it out. In our tests on six compounds, our DFT code and VASP differed by 0.01 eV per atom on average in the coupling's effect on the formation energy.", "The hull is built from a list of measured and predicted phases of these elements, in the same method. Most of those were relaxed by a learned potential and then loosely by DFT, which in a few left the potential's cell as it was.", "In our tests the cohesive energies of 22 transition metals missed by 0.4 eV per atom on average, and a compound carries its elements' errors in proportion.", "The states at the Fermi level are averaged over about 0.1 eV.", "A label such as Pd1 counts that element's sites, in the structure's order.", "The formation energy is relative to bcc Ba, fcc Pd (ferromagnetic in r²SCAN, unlike the real metal; the moments lower that metal by about 10 meV per Pd atom), fcc Pt and rhombohedral Sb.", "Our list of phases has no other structure of this formula, so none was compared."], "structure": {"cell": {"a": 4.776, "c": 10.753}, "sites": [["Ba", "2g", 0, 0.5, 0.2446], ["Pd", "1a", 0, 0, 0], ["Pd", "2g", 0, 0.5, 0.6236], ["Pt", "1b", 0.5, 0.5, 0], ["Sb", "1c", 0.5, 0.5, 0.5], ["Sb", "1d", 0, 0, 0.5], ["Sb", "2g", 0, 0.5, 0.8787]], "relaxed_in": "r²SCAN", "before_relaxation": {"source": "a calculated one from the Alexandria database", "space_group": "P-4m2", "cell": {"a": 4.808, "c": 10.808}, "sites": [["Ba", "2g", 0, 0.5, 0.2444], ["Pd", "1a", 0, 0, 0], ["Pd", "2g", 0, 0.5, 0.624], ["Pt", "1b", 0.5, 0.5, 0], ["Sb", "1c", 0.5, 0.5, 0.5], ["Sb", "1d", 0, 0, 0.5], ["Sb", "2g", 0, 0.5, 0.8777]]}}, "values": {"formation_energy_eV_per_atom": -0.865, "energy_above_hull_meV_per_atom": 13, "cohesive_energy_eV_per_atom": 4.09, "band_gap_eV": 0.0, "states_at_fermi_level_per_eV_per_atom": 0.51, "unenhanced_sommerfeld_coefficient_mJ_per_K2_per_mol_of_atoms": 1.21, "density_g_per_cm3": 8.64, "volume_Å3_per_atom": 24.53, "magnetic_order": "none", "formation_energy_with_spin_orbit_eV_per_atom": -0.853, "band_gap_with_spin_orbit_eV": 0.0, "states_at_fermi_level_with_spin_orbit_per_eV_per_atom": 0.51, "dimensions_of_bonding": 3, "is_polar": false, "nearest_neighbours_Å": {"Pd–Sb": 2.72, "Pt–Sb": 2.72, "Ba–Pd": 3.55}, "neighbours": {"Ba": "6 Pd (2 at 3.55 and 4 at 3.66 Å), 2 Pt at 3.55 Å and 8 Sb (4 at 3.63 and 4 at 3.64 Å) [1 more Sb at 3.93 Å]", "Pd1": "4 Sb at 2.72 Å, 4 Pt at 3.38 Å and 4 Ba at 3.55 Å", "Pd2": "5 Sb (4 at 2.73 and 1 at 2.74 Å) and 4 Ba at 3.66 Å", "Pt": "4 Sb at 2.72 Å, 4 Pd at 3.38 Å and 4 Ba at 3.55 Å", "Sb1 and Sb2": "4 Pd at 2.73 Å, 4 Sb at 3.38 Å and 4 Ba at 3.64 Å", "Sb3": "3 Pd (2 at 2.72 and 1 at 2.74 Å), 2 Pt at 2.72 Å and 4 Ba at 3.63 Å [1 more Ba at 3.93 Å]"}, "lowest_mixture_of_other_formulas": [{"formula": "BaPd2Sb2", "space_group": "P4/nmm", "share_of_atoms": 0.667, "formation_energy_eV_per_atom": -0.866, "structure_is_from": "the Materials Project"}, {"formula": "Ba2PdPt3Sb4", "space_group": "P-4m2", "share_of_atoms": 0.333, "formation_energy_eV_per_atom": -0.901, "structure_is_from": "Alexandria"}], "energy_above_that_mixture_meV_per_atom": 13}, "notes_on_the_results": {"notes": ["No lower state came from starting with parallel or opposed spins."]}, "run_times": {"relaxation_and_ground_state": ["The learned potential PET-MAD, first guess at the structure, which DFT may not use (10 atoms): 19 s on 4 vCPUs (AMD EPYC).", "Our DFT code, r²SCAN single point, 10 runs: from 11 s (10 atoms, 75 k-points, spin-polarised) to 56 s (20 atoms, 64 k-points, spin-polarised, light settings) on 4 vCPUs (AMD EPYC), summing to 4.6 min.", "Our DFT code, r²SCAN single point (20 atoms, 64 k-points, spin-polarised, light settings): 31 s on 16 vCPUs (AMD EPYC).", "Our DFT code, r²SCAN relaxation (10 atoms, 192 k-points, 4 steps): 10 s on 16 vCPUs (AMD EPYC).", "Our DFT code, r²SCAN single point with band energies (10 atoms, 192 k-points, bands at 93 k-points): 16 s on 16 vCPUs (AMD EPYC).", "Our DFT code, r²SCAN single point with density of states (10 atoms, 72 k-points, 576-point k-mesh for the density of states): 28 s on 4 vCPUs (AMD EPYC).", "Our DFT code, r²SCAN+SOC single point with density of states (10 atoms, 72 k-points, 576-point k-mesh for the density of states): 30 s on 16 vCPUs (AMD EPYC).", "Together these used 45 vCPU-minutes."]}}